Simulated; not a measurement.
{"formula": "Ti2Ta3Nb", "space_group": "P2_1/m", "property": "relaxed structure and formation energy", "method": {"name": "r²SCAN", "program": "dft", "known_error": "On alloys and other crystals with few anions or none in our tests, it missed measured formation enthalpies by 0.05 eV per atom and volumes by 1.5% on average. Its competing phases and elements may have used any of our builds. Put on one zero, their energies agreed within 0.13 meV per atom in nine of ten, but about one magnetic run in fifty ended in another state."}, "notes": ["A learned potential took the relaxation's first steps, and DFT finished it. No distortion of lower symmetry was looked for, except any that an order of spins or orbitals brings, so the crystal may be unstable against one.", "The values with spin–orbit coupling rest on a further run, with no atom moved and the spins started along c. All the others leave it out.", "The hull is built from a list of measured and predicted phases of these elements, in the same method. Most of those were relaxed by a learned potential and then loosely by DFT, which in a few left the potential's cell as it was.", "In our tests the cohesive energies of 22 transition metals missed by 0.4 eV per atom on average, and a compound carries its elements' errors in proportion.", "The states at the Fermi level are averaged over about 0.1 eV.", "A label such as Ti1 counts that element's sites, in the structure's order.", "The formation energy is relative to ω-Ti (lower in r²SCAN than its usual form), bcc Ta and bcc Nb.", "Our list of phases has no other structure of this formula, so none was compared.", "r²SCAN can give a metal moments that are too large, or that the real one lacks, and can choose the wrong order."], "structure": {"cell": {"a": 6.588, "b": 4.649, "c": 7.193, "beta": 103.86}, "sites": [["Ti", "2e", 0.0418, 0.25, 0.1634], ["Ti", "2e", 0.3784, 0.25, 0.5048], ["Ta", "2e", 0.208, 0.25, 0.8277], ["Ta", "2e", 0.5402, 0.25, 0.167], ["Ta", "2e", 0.8733, 0.25, 0.4962], ["Nb", "2e", 0.7092, 0.25, 0.8373]], "relaxed_in": "r²SCAN", "before_relaxation": {"source": "a calculated one from the Alexandria database", "space_group": "P2_1/m", "cell": {"a": 6.596, "b": 4.652, "c": 7.174, "beta": 103.71}, "sites": [["Ti", "2e", 0.039, 0.25, 0.1617], ["Ti", "2e", 0.3735, 0.25, 0.5011], ["Ta", "2e", 0.2091, 0.25, 0.8312], ["Ta", "2e", 0.5428, 0.25, 0.169], ["Ta", "2e", 0.8767, 0.25, 0.5002], ["Nb", "2e", 0.7068, 0.25, 0.8305]]}}, "values": {"formation_energy_eV_per_atom": 0.057, "energy_above_hull_meV_per_atom": 62, "cohesive_energy_eV_per_atom": 6.55, "band_gap_eV": 0.0, "states_at_fermi_level_per_eV_per_atom": 1.39, "unenhanced_sommerfeld_coefficient_mJ_per_K2_per_mol_of_atoms": 3.27, "density_g_per_cm3": 11.36, "volume_Å3_per_atom": 17.82, "magnetic_order": "antiferromagnetic", "kind_of_order_is_decided_in_this_method": true, "net_moment_μB_per_formula_unit": 0.0, "formation_energy_with_spin_orbit_eV_per_atom": 0.053, "band_gap_with_spin_orbit_eV": 0.0, "states_at_fermi_level_with_spin_orbit_per_eV_per_atom": 1.39, "dimensions_of_bonding": 3, "is_polar": false, "nearest_neighbours_Å": {"Ti–Nb": 2.8, "Ti–Ta": 2.81, "Ta–Ta": 2.82}, "neighbours": {"Ti1": "3 Nb (1 at 2.80 and 2 at 2.85 Å), 8 Ta (4 at 2.86 to 2.88 and 4 at 3.28 to 3.33 Å) and 3 Ti (1 at 2.89 and 2 at 3.26 Å)", "Ti2": "8 Ta (4 at 2.81 to 2.88 and 4 at 3.26 to 3.31 Å), 3 Nb (1 at 2.82 and 2 at 3.33 Å) and 3 Ti (2 at 2.83 and 1 at 2.89 Å)", "Ta1": "4 Ti (1 at 2.81, 2 at 2.86 and 1 at 2.88 Å), 6 Ta (4 at 2.83 to 2.86 and 2 at 3.24 Å) and 4 Nb (1 at 3.29 and 3 at 3.30 Å)", "Ta2": "6 Ta (4 at 2.82 to 2.86 and 2 at 3.29 Å), 3 Nb (2 at 2.84 and 1 at 2.85 Å) and 5 Ti (1 at 2.88 and 4 at 3.26 to 3.31 Å)", "Ta3": "6 Ta (4 at 2.82 to 2.85 and 2 at 3.24 Å), 7 Ti (3 at 2.85 to 2.87 and 4 at 3.28 to 3.33 Å) and 1 Nb at 2.91 Å", "Nb": "6 Ti (4 at 2.80 to 2.85 and 2 at 3.33 Å) and 8 Ta (4 at 2.84 to 2.91 and 4 at 3.29 to 3.30 Å)"}, "lowest_mixture_of_other_formulas": [{"formula": "Ta", "space_group": "P-42_1m", "share_of_atoms": 0.389, "formation_energy_eV_per_atom": -0.01, "lies_below_the_elements_reference": true, "structure_is_from": "the Materials Project"}, {"formula": "Ti", "share_of_atoms": 0.333}, {"formula": "Ta2Nb3", "space_group": "C2/m", "share_of_atoms": 0.278, "formation_energy_eV_per_atom": -0.005, "structure_is_by_analogy": true}], "energy_above_that_mixture_meV_per_atom": 62}, "run_times": {"relaxation_and_ground_state": ["The learned potential PET-MAD, first guess at the structure, which DFT may not use (12 atoms): 20 s on 4 vCPUs (Intel Xeon).", "r²SCAN single point, 2 runs (12 atoms): 10 s (150 k-points, light settings) and 11 s (48 k-points, spin-polarised) on 4 vCPUs (AMD EPYC).", "r²SCAN single point, 30 runs (spin-polarised): from 8 s (12 atoms, 160 k-points, light settings) to 66 s (24 atoms, 84 k-points, light settings) on 16 vCPUs (AMD EPYC), summing to 17 min.", "r²SCAN relaxation, 6 runs (spin-polarised): from 31 s (12 atoms, 168 k-points, 6 steps) to 83 s (24 atoms, 216 k-points, 5 steps) on 16 vCPUs (AMD EPYC), summing to 5.4 min.", "r²SCAN single point, 4 runs (24 atoms, spin-polarised, light settings): from 1.9 min (80 k-points) to 2.8 min (75 k-points) on 16 vCPUs (AMD EPYC), summing to 8.8 min.", "r²SCAN single point with band energies (24 atoms, 216 k-points, bands at 181 k-points, spin-polarised): 88 s on 16 vCPUs (AMD EPYC).", "r²SCAN single point with density of states (24 atoms, 50 k-points, 400-point k-mesh for the density of states, spin-polarised): 37 s on 16 vCPUs (AMD EPYC).", "r²SCAN+SOC single point with density of states (24 atoms, 50 k-points, 400-point k-mesh for the density of states): 3.0 min on 16 vCPUs (AMD EPYC).", "Together these used 9.7 vCPU-hours."]}}